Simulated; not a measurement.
{"formula": "LiCeEuSe3", "space_group": "Cmcm", "property": "electric field gradients and quadrupole couplings", "method": {"name": "r²SCAN+rVV10", "program": "dft", "known_error": "In our tests on 74 crystals, none a known magnet or with a U, 83 quadrupole couplings lay typically 10% from the measured ones, but small ones can be far off, and in four salts with nearly degenerate d orbitals Fe's Mössbauer splittings were mostly 1.6 to 3 times too large."}, "notes": ["The gradients are for atoms at rest. Vzz is the tensor's principal value of largest size. A coupling is the size of eQVzz/h, for the isotope's tabulated quadrupole moment Q (Stone, IAEA, INDC(NDS)-0833, 2021). A site's number counts its element's sites in the structure's order.", "Spin–orbit coupling is left out, which can move the gradients at and beside Ce and Eu. In our tests it moved some heavy elements' by next to nothing, and Bi's in Bi₂Se₃ by over half.", "We haven't compared a gradient at Eu with measurement, so the known error doesn't cover it.", "The gradients are those of the magnetic state, whose order, uneven filling of the orbitals or slight distortion can give a site a gradient or an asymmetry that the structure's symmetry forbids. Where it makes a site's atoms differ, the largest is given. An NQR line leaves out the hyperfine field of that order, which would split it.", "The remaining notes are on the crystal's structure and ground state.", "r²SCAN leaves the 4f electron of trivalent Ce at the Fermi level, which can make an insulator a metal. A partly filled 4f shell has several states in r²SCAN, and a calculation can end in one that is up to 0.1 eV per atom above the lowest. r²SCAN can make the volume of a compound of divalent Eu 5% too small.", "r²SCAN puts europium's filled 4f states too high, so the real gap may be much wider than r²SCAN's.", "r²SCAN+rVV10 can choose the wrong magnetic order, or give one to a crystal that really has none."], "caution": "The crystal's structure or ground state is in some doubt; see the notes after the results.", "values": {"sites": {"Li": {"Vzz_1e21_V_per_m2": 0.033, "asymmetry": 0.66, "Vzz_axis": "along a", "isotope": "7Li", "quadrupole_coupling_size_MHz": 0.032, "highest_NQR_line_MHz": 0.017}, "Ce": {"Vzz_1e21_V_per_m2": null}, "Eu": {"Vzz_1e21_V_per_m2": -8.0, "asymmetry": 0.52, "isotope": "151Eu", "quadrupole_coupling_size_MHz": 175, "highest_NQR_line_MHz": 50.0}, "Se1": {"Vzz_1e21_V_per_m2": -3.13, "asymmetry": 0.44}, "Se2": {"Vzz_1e21_V_per_m2": 2.25, "asymmetry": 0.06}}}, "structure": {"cell": {"a": 4.2, "b": 13.302, "c": 11.082}, "sites": [["Li", "4c", 0, 0.4778, 0.25], ["Ce", "4a", 0, 0, 0], ["Eu", "4c", 0, 0.7536, 0.25], ["Se", "4c", 0, 0.0848, 0.25], ["Se", "8f", 0, 0.3574, 0.0771]], "relaxed_in": "r²SCAN+rVV10", "starting_structure": "a calculated one from the Open Quantum Materials Database"}, "ground_state": {"method": "r²SCAN+rVV10", "program": "dft", "energy_above_hull_meV_per_atom": 60, "magnetic_order": "ferromagnetic", "kind_of_order_is_decided_in_this_method": false}, "notes_on_the_results": {"notes": ["In 10²¹ V/m², Vzz comes out as +4.52 (asymmetry 0.01) at Ce. That isn't given as a value, since the f shell may be partly filled, and this calculation can't be relied on for which of its orbitals are filled.", "The remaining notes are on the crystal's structure and ground state.", "The magnetic order is undecided, since the states that were compared may fill their orbitals differently."]}, "run_times": {"this_property": ["r²SCAN+rVV10 single point with electric field gradients (12 atoms, 288 k-points, spin-polarised): 5.0 min on 16 vCPUs (Intel Xeon)."]}}